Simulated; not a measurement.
{"formula": "Mg2VN3", "space_group": "C2/c", "property": "band gap", "method": {"name": "HSE06, without phonons or spin–orbit coupling, but for the values that name the coupling", "program": "dft", "known_error": "In our tests on 150 semiconductors to which it gave 1 to 4 eV, HSE06 missed the measured gap by 0.3 eV on average, and was up to about 1 eV too narrow in ionic ones."}, "notes": ["HSE06's band edges were sought on its k-mesh, at points where the ground state's bands lie at or near their edges, and where its own levels pointed to a narrower gap. So a place that symmetry doesn't fix is usually taken from those bands, and is only rough.", "Coordinates of k are in the reciprocal axes of the conventional cell."], "caution": "The crystal's structure or ground state is in some doubt; see the notes after the results.", "values": {"band_gap_eV": 1.39, "gap_type": "indirect", "valence_top_at": "Γ", "conduction_bottom_at": "near k = (0.58, 0, −0.25)", "least_direct_gap_eV": 1.79, "least_direct_gap_at": "Γ", "band_gap_with_spin_orbit_eV": 1.39}, "structure": {"cell": {"a": 9.304, "b": 5.967, "c": 5.461, "beta": 118.22}, "sites": [["Mg", "8f", 0.1669, 0.0834, 0.0819], ["V", "4e", 0, 0.4157, 0.25], ["N", "4e", 0, 0.117, 0.25], ["N", "8f", 0.1505, 0.4347, 0.0602]], "relaxed_in": "r²SCAN", "starting_structure": "a guess, made by putting other elements into another crystal's structure, and relaxing or resizing it with learned potentials"}, "ground_state": {"method": "r²SCAN", "program": "dft", "energy_above_hull_meV_per_atom": 21, "band_gap_eV": 0.72, "magnetic_order": "none"}, "notes_on_the_results": {"notes": ["Spin–orbit coupling doesn't change the gap in r²SCAN on this structure, and so is taken not to change HSE06's.", "The remaining notes are on the crystal's structure and ground state.", "The crystal lies 21 meV per atom above another structure of this formula, one from the Materials Project in space group Cmc2_1."]}, "run_times": {"this_property": ["HSE06 single point with band energies (12 atoms, 5×5×5 k-mesh, bands at 4 k-points): 28 s on 16 vCPUs (AMD EPYC).", "r²SCAN+SOC single point with band energies (12 atoms, 5×5×5 k-mesh, with a search for the band edges over many further k-points): 10 s on 16 vCPUs (AMD EPYC).", "Together these used 10 vCPU-minutes.", "Of these, the runs added for a study of the band edges with spin–orbit coupling (methods run: r²SCAN+SOC) used 2.7 vCPU-minutes.", "A calculation may also rest on runs that weren't added for it."]}}